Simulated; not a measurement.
{"formula": "La3ONS2", "space_group": "C2/m", "property": "dielectric response", "method": {"name": "r²SCAN perturbation theory, at 0 K", "program": "dft", "known_error": "In our tests against measurements, in r²SCAN, electronic permittivities of main-group and closed-shell compounds were typically 4% too high (65 crystals), and static ones under 20 were 4% off (85, mostly measured at room temperature)."}, "notes": ["The indices and the reflectance, at normal incidence, hold well below the gap and above the vibrations, and the polarisability is by Clausius and Mossotti's relation. A single permittivity is a mean over directions, and the single index and the reflectance follow from the mean electronic permittivity. The principal indices are listed lowest first, and the birefringence is their spread.", "Tensors have x along a and y in the plane of a and b, and a Born tensor is that of the atom at its site's listed position, with a row for each direction of the field. An element's sites are numbered in the structure's order.", "The listed frequencies are harmonic, at Γ and transverse, with each degenerate set given once. Stability away from Γ wasn't calculated.", "The remaining notes are on the crystal's structure and ground state.", "The gap in r²SCAN is typically 20 to 30% too narrow, by our tests."], "caution": "Some of these results are doubtful; see the notes after them.", "values": {"static_permittivity": 17.8, "electronic_permittivity": 5.59, "ionic_permittivity": 12.2, "refractive_index": 2.36, "principal_refractive_indices": [2.34, 2.369, 2.381], "birefringence": 0.042, "reflectance_below_the_gap": 0.164, "electronic_polarisability_Å3_per_formula_unit": 23.4, "static_permittivity_tensor": [[18.9, 0, -1.8], [0, 18.7, 0], [-1.8, 0, 15.9]], "electronic_permittivity_tensor": [[5.6, 0, 0.03], [0, 5.67, 0], [0.03, 0, 5.48]], "born_charges_e": [{"site": "La1", "mean": 4.13, "tensor": [[4.88, 0, 0.74], [0, 4.3, 0], [0.61, 0, 3.2]]}, {"site": "La2", "mean": 3.79, "tensor": [[3.54, 0, -0.52], [0, 3.71, 0], [-0.51, 0, 4.13]]}, {"site": "La3", "mean": 3.9, "tensor": [[3.72, 0, -0.11], [0, 4.02, 0], [-0.04, 0, 3.95]]}, {"site": "O", "mean": -2.92, "tensor": [[-2.96, 0, 0.17], [0, -3.1, 0], [0.24, 0, -2.7]]}, {"site": "N", "mean": -3.73, "tensor": [[-4.43, 0, 0.34], [0, -3.48, 0], [0.42, 0, -3.27]]}, {"site": "S1", "mean": -2.51, "tensor": [[-2.64, 0, -0.26], [0, -2.5, 0], [-0.41, 0, -2.38]]}, {"site": "S2", "mean": -2.66, "tensor": [[-2.11, 0, -0.36], [0, -2.95, 0], [-0.32, 0, -2.93]]}], "infrared_active_frequencies_cm-1": [87, 91, 107, 114, 137, 149, 182, 191, 196, 206, 214, 242, 289, 315, 347, 378, 451, 533], "permittivity_that_each_adds": [0.19, 1.72, 0.07, 0.01, 0.63, 0.31, 1.91, 0.25, 0.44, 0.55, 2.39, 0.66, 1.6, 0.01, 0.08, 0.71, 0.41, 0.28], "other_optical_frequencies_cm-1": [63, 71, 78, 86, 98, 110, 124, 150, 181, 184, 190, 205, 207, 219, 229, 263, 328, 351, 356, 487, 531], "highest_polar_longitudinal_frequency_cm-1": 600}, "structure": {"cell": {"a": 15.88, "b": 4.091, "c": 10.07, "beta": 97.78}, "sites": [["La", "4i", 0.0447, 0, 0.2696], ["La", "4i", 0.2014, 0, 0.6706], ["La", "4i", 0.3854, 0, 0.0481], ["O", "4i", 0.4663, 0, 0.8565], ["N", "4i", 0.1013, 0, 0.8105], ["S", "4i", 0.2108, 0, 0.1552], ["S", "4i", 0.369, 0, 0.5235]], "relaxed_in": "r²SCAN", "starting_structure": "a calculated one, made by putting other elements into a structure from the Materials Project or the Crystallography Open Database and relaxing it with the learned potential PET-OMat"}, "ground_state": {"method": "r²SCAN", "program": "dft", "energy_above_hull_meV_per_atom": 4, "magnetic_order": "none"}, "notes_on_the_results": {"notes": ["The k-mesh may be coarse for the vibrations. It wasn't refined further, since a small error in their forces would change the static permittivity by under 4%.", "Of the 12.2 that the ions add to the mean permittivity, 2.39 comes from the vibration at 214 cm⁻¹ (kinetic energy 69% S and 24% La), 1.91 from that at 182 cm⁻¹ (84% S and 16% La) and 1.72 from that at 91 cm⁻¹ (78% S and 20% La). The lowest vibration that adds 0.1 or more is at 87 cm⁻¹ (94% La), and adds 0.19. The polar vibrations' mean frequency, weighted by what each adds and taken over inverse squares, is 162 cm⁻¹.", "The lowest optical vibration's kinetic energy is 87% La, and the highest one's 86% N and 12% O.", "The structure's symmetry forbids piezoelectricity."]}, "run_times": {"this_property": ["r²SCAN DFPT Γ-point phonons, permittivity and Born charges with their ground state (14 atoms, 60 k-points, further k-points of its own for the field's response): 52 s on 16 vCPUs (AMD EPYC)."]}}